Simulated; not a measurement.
{"material": "amorphous Al₈₂Sr₁₃Zr₅ oxide", "nominal_atomic_percent": {"Al": 33.33, "O": 59.35, "Sr": 5.28, "Zr": 2.03}, "how_its_cells_were_made": "The learned potential PET-MAD-S 1.6 cooled 6 melts of about 102 atoms (starting temperature 3300 to 3500 K) at 72 to 78 K/ps, with its pressure corrected to DFT's, to 45% of their starting temperature, and then to 300 K in a few ps. VASP, in r²SCAN+rVV10 without spin, then relaxed each glass's atoms and volume at 0 K. Springs kept the hot anions from pairing. So fast a quench leaves more disorder than a real glass has, and the composition may really crystallise or unmix.", "cell": "Number 6 of 6. One cell's values scatter about the glass's.", "atoms_in_the_cell": {"Al": 34, "O": 60, "Sr": 5, "Zr": 2}, "structure": {"method": "A learned potential's quench, last relaxed in r²SCAN+rVV10 by our DFT code.", "cubic_cell_side_angstrom": 10.47, "positions_angstrom": {"Al": [[8.42, 1.5, 1.33], [0.56, 9.7, 5.8], [0.14, 3.89, 1.16], [0.4, 7.45, 8.04], [3.43, 9.41, 5.84], [4.6, 7.31, 4.23], [7.56, 7.15, 5.1], [8.26, 10.15, 4.63], [9.99, 10.05, 2.34], [0.27, 1.78, 9.67], [4.48, 5.41, 8.84], [2.79, 6.28, 6.65], [8.2, 8.68, 0.45], [5.76, 2.33, 0.53], [5.5, 4.84, 6.04], [9.85, 7.35, 2.94], [1.76, 10.04, 8.48], [6.22, 10.1, 6.51], [9.4, 6.23, 0.04], [2.86, 2.44, 9.29], [10.13, 1.58, 6.86], [5.36, 2.29, 8.13], [7.57, 2.61, 6.0], [2.15, 0.04, 3.11], [1.45, 4.71, 9.05], [4.24, 8.48, 8.55], [2.78, 2.55, 2.05], [7.85, 0.43, 9.03], [2.13, 5.63, 3.59], [6.09, 9.41, 2.33], [4.57, 4.56, 2.86], [6.16, 6.5, 0.83], [0.11, 2.34, 3.82], [4.12, 0.14, 0.54]], "O": [[10.21, 3.84, 2.94], [1.89, 5.46, 5.28], [9.55, 1.21, 2.9], [5.79, 8.64, 7.69], [0.89, 3.09, 8.61], [4.77, 10.44, 5.57], [3.11, 4.29, 9.34], [0.36, 2.64, 5.52], [6.08, 5.71, 7.91], [3.52, 7.65, 5.59], [7.98, 3.66, 4.65], [1.8, 0.88, 9.64], [0.41, 8.12, 6.45], [3.77, 6.23, 3.12], [3.95, 4.93, 6.84], [8.86, 2.87, 7.11], [7.22, 2.69, 1.99], [8.56, 6.43, 3.76], [3.89, 9.13, 10.17], [3.67, 2.16, 7.72], [1.25, 5.88, 7.74], [3.18, 9.51, 7.58], [2.71, 4.07, 3.0], [9.64, 0.27, 5.58], [6.75, 8.14, 1.33], [8.94, 4.83, 1.04], [4.83, 8.74, 3.29], [1.09, 8.57, 9.17], [4.72, 6.28, 10.42], [9.7, 2.46, 0.44], [4.59, 3.05, 1.81], [3.32, 0.71, 2.01], [7.3, 10.26, 3.19], [7.89, 9.12, 9.26], [7.52, 6.44, 10.14], [0.6, 5.35, 0.01], [1.06, 0.4, 7.08], [5.68, 0.31, 1.31], [4.28, 1.61, 10.1], [7.35, 1.55, 10.29], [8.25, 6.48, 6.53], [3.52, 6.91, 8.26], [5.94, 6.42, 5.03], [7.22, 0.97, 5.5], [5.04, 3.95, 4.47], [9.45, 6.74, 8.8], [0.93, 6.6, 2.81], [7.39, 8.88, 5.59], [9.57, 8.95, 3.68], [2.06, 9.84, 4.76], [8.91, 10.22, 0.97], [9.48, 7.62, 1.17], [9.52, 0.95, 8.62], [6.45, 0.8, 7.95], [1.67, 2.94, 0.74], [6.15, 3.28, 6.78], [6.19, 5.34, 2.19], [1.73, 1.75, 3.43], [1.15, 9.59, 2.05], [5.76, 3.45, 9.5]], "Sr": [[8.0, 3.88, 9.14], [10.02, 4.95, 5.85], [2.8, 3.03, 5.69], [2.3, 7.51, 0.71], [5.59, 1.52, 3.7]], "Zr": [[7.96, 4.43, 2.83], [7.36, 7.24, 8.15]]}}, "density": {"method": "The volume that VASP's r²SCAN+rVV10 gave after the learned potential's quench.", "known_error": "It was 4% from the measured density (root mean square) in 45 oxide glasses and dense films.", "g_per_cm3": 3.61}, "thermal_conductivity": {"method": "Calculated by the harmonic theory of Allen and Feldman, in r²SCAN+rVV10 without spin, by our plane-wave PAW DFT code. That relaxed the cell's atoms again at its volume, to 0.003 eV/Å, and found its force constants by perturbation theory, at 500 eV and Γ. They were interpolated to 4×4×4 wavevectors, with the long-ranged forces of the Born charges. A mode's diffusivity sums its couplings to the others by the heat flux, and we gave that sum's delta function a Gaussian's standard deviation of 1.4 meV, which is four spacings of the lower half of the modes. The modes have Bose–Einstein statistics, and the structure is frozen at every temperature. Anharmonicity, the long free paths of sound waves, any electrons' heat and a film's interfaces are left out.", "known_error": "It usually reads low, and it failed its check on films. For about 55 bulk oxide glasses at room temperature, it gave a median 0.8 of the measured value, and 0.65 to 1.1 for eight in ten. About a quarter of those were measured as diffusivities, which we multiplied by our own heat capacities. For 19 oxide and nitride films the median was 0.8 too, but that range was 0.5 to 1.6, and it predicted the changes between one laboratory's films no better than assuming none. In–Zn and In–Ga–Zn oxides read 0.45 to 0.75, and no oxide of Hf or Zr could be checked. Other temperatures are nearly unchecked, and the cold values can be much lower still, as Si₃N₄'s was at 100 K.", "cautions": ["Some of these results are doubtful; see the notes after them."], "at_300_k_w_per_m_k": 1.32, "along_x_y_and_z_at_300_k_w_per_m_k": [1.39, 1.31, 1.27], "by_temperature_w_per_m_k": {"100 K": 0.547, "150 K": 0.835, "200 K": 1.05, "250 K": 1.21, "300 K": 1.32, "400 K": 1.47, "500 K": 1.56, "600 K": 1.61}, "notes_on_the_results": {"cautions": ["In this cell, some interpolated modes away from Γ are imaginary, and are left out."]}}, "dielectric_response": {"method": "Perturbation theory in r²SCAN+rVV10 by our DFT code, on a shifted 2×2×2 mesh, with the ions' part from the harmonic modes at Γ. One soft mode can dominate that part in a cell.", "known_error": "These weren't themselves checked against measurements. In 356 oxide cells both constants were a median 2% above those of a method in VASP, whose static constant erred by about 25% against measured oxides. That one was 1.6 to 1.8 times too high for five of nine films with much La or Zr, and only 0.4 to 0.6 of the four highest measured constants, those of Nb₂O₅, SrTa₂O₆, LaLuO₃ and a bismuth borate.", "electronic_dielectric_constant": 3.01, "static_dielectric_constant": 11.4, "mean_born_charges_e": {"Al": 2.76, "O": -1.92, "Sr": 2.5, "Zr": 4.54}}, "run_times": ["r²SCAN+rVV10 relaxation, perturbation theory with a field and Allen–Feldman sums in our DFT code (101 atoms): 348 s on 16 vCPUs (AMD EPYC)."]}